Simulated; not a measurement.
{"property": "adsorption energy", "adsorbate": "HCOOH", "adsorbate_name": "formic acid", "adsorbate_formula": "CH2O2", "surface": "bare anatase TiO₂(101)", "series": ["Adsorption of the carboxylic acids, RCOOH, on bare anatase TiO₂(101), changing the group R", "Adsorption of HCOOH on bare oxides, changing the oxide"], "definition": "The energy of the slab with one adsorbate, less those of the relaxed clean slab and the free adsorbate, so that a negative one means binding. It has no zero-point, thermal or spin–orbit term.", "method": "Plane-wave PAW DFT, with a dipole correction and Gaussian smearing of 0.01 eV, extrapolated to none. r²SCAN+rVV10 relaxed the slabs at a cutoff of 570 eV with the Γ point. rev-vdW-DF2, RPBE-D3, HSE06-D3 and ωB97M-V are self-consistent single points on those structures, at 510 eV (570 for ωB97M-V). D3 is the dftd3 library's, with zero damping for RPBE and Becke–Johnson damping for HSE06. The free adsorbate is in a box, at Γ. The DFT code's cutoffs are the middle of a smooth edge, and its single points have its search for lower electronic states. The slab's runs have no spin, and that with the adsorbate was tested for a magnetic state.", "slab": "The slab was cut from the bulk crystal, with 4 corrugated layers, of which the lowest is held. Its back is bare and relaxed. Its cell has 96 O and 48 Ti, and one adsorbate on one side, which is 0.86 per nm².", "search": "The learned potential PET-MAD with D3 proposed poses from 80 starts and 48 further moves. DFT took a few steps in 7 trials, and went on to relax 3. The search was for the whole molecule, and didn't look for its reactions, whose products may lie much lower. Starts were put in contact, so a barrier may lie between the gas and a structure here.", "known_errors": "Against 25 measured energies of small molecules on bare MgO, TiO₂ and ZnO, r²SCAN+rVV10 passed our check. It missed them by 0.12 eV on average (20% of their mean), always binding too strongly, and changes between like cases by 0.08 eV (23%). The other methods' errors in the energies were 9% in rev-vdW-DF2, 17% in RPBE-D3, 24% in HSE06-D3 and 19% in ωB97M-V. In 76 adsorptions of molecules on silicon and, less often, its oxide and nitride, mostly weak ones, the mean differences from our values corrected to CCSD(T) were 8% (0.05 eV) for r²SCAN+rVV10, 10% for rev-vdW-DF2, 12% for ωB97M-V, 15% for RPBE-D3 and 17% for HSE06-D3. In 70 random cases, two searches that were at least as thorough as this one differed by over 0.05 eV in five (by up to 1.2 eV, or about 50%), and in a sixth only one of them found a minimum with the molecule whole. So a lower structure is missed in a few per cent or more. In 25 cases, 1.3 to 2 times the area moved the energy by 0.02 eV on average (1%), and 0.19 at most. In 27 cases on nine crystalline faces, a slab half as thick again moved it by 0.01 eV on average (1%) and 0.08 at most, but on rutile TiO₂(110) the thickness moved it by up to 0.3 eV (12%).", "adsorption_energy_eV": {"r²SCAN+rVV10": -1.27, "rev-vdW-DF2": -1.09, "RPBE-D3": -0.9, "HSE06-D3": -1.22, "ωB97M-V": -1.2}, "agreement": "The 5 functionals agree on the sign. They span 0.37 eV, or 29% of r²SCAN+rVV10's value.", "log10_of_the_desorption_rate_per_s": {"about": "Only an estimate, which takes the binding energy for the barrier. Its prefactor of 1e16 per second is assumed, and could be off by two or three powers of ten. Each 0.1 eV of error in the energy is about another, and r²SCAN+rVV10 mostly binds too strongly, so the true rate is probably higher, and may lie outside the range. A reaction may come first.", "150 °C": {"r²SCAN+rVV10": 1, "range_over_the_functionals": [1, 5]}, "300 °C": {"r²SCAN+rVV10": 5, "range_over_the_functionals": [5, 8]}}, "in_r²SCAN+rVV10": {"geometry": {"about": "A bond here is a distance within 0.4 Å of the sum of two covalent radii, or 0.3 Å with H.", "binding": "1 of its O is bonded to 1 Ti of the surface. It donates 1 hydrogen bond.", "bonds_to_the_surface": {"adsorbate O (which had bonds to 1 C) to surface Ti (which had bonds to 5 O)": {"ang": [2.12], "bond_index_ICOBI": [0.32]}}, "hydrogen_bonds_ang": [{"adsorbate O–H···O": 1.51}], "height_of_its_lowest_O_over_the_outermost_O_ang": 1.25, "its_most_changed_bonds_free_and_adsorbed_ang": {"O–H": [[0.97, 1.029]], "C–O": [[1.343, 1.287], [1.197, 1.227]], "C–H": [[1.098, 1.096]]}, "largest_move_in_the_slab_but_for_H_ang": {"Ti": 0.2}, "shortest_distance_to_its_periodic_images_ang": 8.16}, "parts_of_the_energy_eV": {"straining_the_slab": 0.36, "straining_the_adsorbate": 0.2, "joining_the_two_in_those_shapes": -1.83}, "rVV10's_term_within_the_whole_eV": -0.2, "bader_charges_e": {"net_on_the_adsorbate's_atoms": 0.01, "at_its_closest_bonds_before_and_after": {"adsorbate O (which had bonds to 1 C)": [-1.21, -1.27], "surface Ti (which had bonds to 5 O)": [2.29, 2.36]}}, "dipole_of_the_free_adsorbate_debye": 1.55, "shift_of_the_vacuum_level_on_adsorption_eV": -0.44, "vibrations": {"about": "Harmonic and unscaled. The slab is fixed but for atoms bonded to the adsorbate (unless 6.5 or more times as heavy as their partner), so some modes are partly the slab's. The zero-point change is with all of it fixed. The adsorbed list has only modes with over 12% of their kinetic energy on the adsorbate. Modes against the surface are rough, and those under 100 cm⁻¹ aren't listed.", "free_per_cm": [3706, 3030, 1809, 1400, 1300, 1117, 1044, 693, 631], "adsorbed_per_cm": [3065, 2565, 1673, 1437, 1418, 1300, 1097, 1004, 706, 331, 238, 221, 200, 146, 119], "change_of_zero_point_energy_on_adsorption_eV": 0.03}, "other_relaxed_structures": [{"binding": "1 of its O is bonded to 1 Ti of the surface. It donates 1 hydrogen bond.", "closest_bonds": ["adsorbate O (which had bonds to 1 C) to surface Ti (which had bonds to 5 O), 2.15 Å"], "energy_from_the_same_zero_eV": -1.23}], "structure": {"about": "In Å, from the slab's nearest atom, with z along the outward normal.", "cell_ang": [[11.325, 0.0, 0.0], [0.0, 10.247, 0.0], [0.0, 0.0, 30.0]], "adsorbate": ["O 1.24 0.63 2.12", "C 1.87 1.76 2.15", "O 1.91 2.61 1.27", "H 0.76 0.45 1.22", "H 2.39 1.92 3.10"], "nearest_atoms_of_the_slab": ["O 0.00 0.00 0.00", "Ti 1.84 3.48 -0.66", "O 3.75 3.00 -0.68", "O 1.82 5.14 0.08", "O -0.08 2.99 -0.67", "Ti -0.04 1.19 -1.48", "O 1.83 1.56 -1.45", "Ti -0.05 -1.63 -0.89", "O 3.70 0.00 0.00", "O 1.83 -2.12 -0.64", "Ti 3.72 1.17 -1.44", "O -0.07 -0.69 -2.38"]}}, "orbital_levels_from_the_vacuum_eV": {"about": "A thin slab's edges differ from a thick crystal's, and may be those of either face. An empty level within 1.2 eV of the vacuum is left out.", "r²SCAN+rVV10": {"clean_slab_over_the_whole_zone": {"highest_filled": -7.73, "lowest_empty": -4.96}, "free_adsorbate": {"highest_filled": -7.23}, "clean_slab_on_the_mesh": {"highest_filled": -7.85, "lowest_empty": -4.96}, "with_the_adsorbate_on_the_mesh": {"highest_filled": -7.41, "lowest_empty": -4.53, "shares_of_those_on_the_adsorbate": [0.0, 0.0]}}, "HSE06": {"clean_slab_over_the_whole_zone": {"highest_filled": -8.46, "lowest_empty": -4.55}, "free_adsorbate": {"highest_filled": -8.21}, "clean_slab_on_the_mesh": {"highest_filled": -8.58, "lowest_empty": -4.55}, "with_the_adsorbate_on_the_mesh": {"highest_filled": -8.13, "lowest_empty": -4.11, "shares_of_those_on_the_adsorbate": [0.0, 0.0]}}}, "runs_below": "They are those on the slab with its adsorbate, and any that ran out of memory. The references' had like inputs, and are left out with their warnings. The first steps were stopped after six on purpose, which the DFT code can call a failure.", "run_times": ["search for poses with the learned potential PET-MAD-S 1.6.0 and D3 (149 atoms): 2,067 s on 16 vCPUs (AMD EPYC).", "r²SCAN+rVV10 first steps from several poses in the DFT code, 2 runs (149 atoms): 336 to 387 s each on 8 vCPUs (AMD EPYC).", "r²SCAN+rVV10 relaxation, 3 runs (149 atoms): 126 to 178 s each on 8 vCPUs (AMD EPYC).", "r²SCAN+rVV10 forces at displaced structures, for vibrations, in the DFT code (149 atoms): 1,150 s on 8 vCPUs (AMD EPYC).", "r²SCAN+rVV10 single point, 2 runs (149 atoms): 217 to 385 s each on 8 vCPUs (AMD EPYC).", "rev-vdW-DF2 and RPBE single points (149 atoms): 68 s on 8 vCPUs (AMD EPYC).", "HSE06 single point (149 atoms): 15 s on one H200.", "ωB97M-V single point (149 atoms): 26 s on one H200."]}